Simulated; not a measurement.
{"series": "A vacancy on O's site in ordered InGaZnO4, at 3a (0, 0, 0.3548), at each charge, as a scatterer of heat", "what_changes": "the charge", "about": "These values are gathered from the members' own records, and the series may have further members that aren't given here. A pair of members is compared in the methods that have both. The methods disagree on it if two put it in opposite orders, each by more than any stated margin, and it's otherwise too close to tell if one is within that margin. Signs are counted likewise. A percentage is null where the mean size is within the margin. Agreement between methods doesn't show that they're right.", "quantities": [{"quantity": "the thermal resistivity that 1e20 defects per cm³ add at 300 K, in m K/kW", "methods_and_checks": ["Each value is from VASP's force constants in that method, our T-matrix for one defect, and phono3py's Boltzmann equation, with our own sum over the three lowest branches. HSE06 and PBEsol take part of their force constants from r²SCAN, so the three aren't independent. Scattering by free carriers is left out, and for dopants that give them the measured added resistivity is typically four times r²SCAN's. For other impurities r²SCAN's is typically off by a factor of 1.6, either way. Both missed our pass mark of 1.5. Defects nearly always lower the conductivity, so the tally of signs says little here."], "members": [{"member": "a charge of +2", "r²SCAN": 12.5, "HSE06": 12.8, "PBEsol": 13.0}, {"member": "a charge of 0", "r²SCAN": 10.5, "HSE06": 9.64, "PBEsol": 13.4}], "agreement": {"all methods": {"on_each_member's_sign": {"agree": 2, "disagree": 0}, "on_each_pair's_order": {"agree": 0, "disagree": 1}}, "HSE06 against r²SCAN": {"on_each_member's_sign": {"agree": 2, "disagree": 0}, "on_each_pair's_order": {"agree": 1, "disagree": 0}, "mean_difference": -0.28, "mean_absolute_difference_as_percent_of_the_mean_size": 5.0, "mean_absolute_difference_in_changes_between_members_as_percent_of_their_mean_size": 58.0}, "PBEsol against r²SCAN": {"on_each_member's_sign": {"agree": 2, "disagree": 0}, "on_each_pair's_order": {"agree": 0, "disagree": 1}, "mean_difference": 1.7, "mean_absolute_difference_as_percent_of_the_mean_size": 14.8, "mean_absolute_difference_in_changes_between_members_as_percent_of_their_mean_size": 120.0}}}, {"quantity": "the fall in the conductivity, as a mean over directions, at 300 K with 1e20 defects per cm³, in per cent", "methods_and_checks": ["Each value is from VASP's force constants in that method, our T-matrix for one defect, and phono3py's Boltzmann equation, with our own sum over the three lowest branches. HSE06 and PBEsol take part of their force constants from r²SCAN, so the three aren't independent. Scattering by free carriers is left out, and for dopants that give them the measured added resistivity is typically four times r²SCAN's. For other impurities r²SCAN's is typically off by a factor of 1.6, either way. Both missed our pass mark of 1.5. Defects nearly always lower the conductivity, so the tally of signs says little here."], "members": [{"member": "a charge of +2", "r²SCAN": 23.5, "HSE06": 24.7, "PBEsol": 23.3}, {"member": "a charge of 0", "r²SCAN": 20.6, "HSE06": 19.7, "PBEsol": 23.8}], "agreement": {"margin": 1.0, "all methods": {"on_each_member's_sign": {"agree": 2, "disagree": 0}, "on_each_pair's_order": {"agree": 0, "disagree": 0, "too_close_to_tell": 1}}, "HSE06 against r²SCAN": {"on_each_member's_sign": {"agree": 2, "disagree": 0}, "on_each_pair's_order": {"agree": 1, "disagree": 0}, "mean_difference": 0.15, "mean_absolute_difference_as_percent_of_the_mean_size": 4.8, "mean_absolute_difference_in_changes_between_members_as_percent_of_their_mean_size": 72.4}, "PBEsol against r²SCAN": {"on_each_member's_sign": {"agree": 2, "disagree": 0}, "on_each_pair's_order": {"agree": 0, "disagree": 0, "too_close_to_tell": 1}, "mean_difference": 1.5, "mean_absolute_difference_as_percent_of_the_mean_size": 7.7, "mean_absolute_difference_in_changes_between_members_as_percent_of_their_mean_size": 117.2}}}]}